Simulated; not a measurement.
{"formula": "PbSe", "space_group": "Fm-3m", "property": "point defect", "of": {"defect": "La on Pb's site"}, "method": {"name": "DD-RSH-CAM supercell at one k-point, with the atoms held where r²SCAN+rVV10 left them after a search in PBEsol, and corrected for its size", "program": "VASP 6.6.1, with our DFT code for the band gap and the permittivities, and pydefect 0.10.1 for the correction", "known_error": "Seventeen donors' levels were 0.19 eV from measured ones on average, but the six deeper than 0.1 eV were 0.4 off and the worst 1.7."}, "notes": ["Charges from +1 to −1 were calculated, in a supercell of 54 atoms whose images lie 13.0 Å apart. There, at one mean-value k-point, away from Γ, VASP relaxed nine defect structures with PBEsol, and then, with r²SCAN+rVV10, the best at each charge that the defect held. A relaxation stops, often at its first step in the second functional, once it is predicted to gain under 4 meV more in the first or 8 meV in the second, and that gain is counted. One that runs out of steps may have up to 50 meV left. The size correction (after Kumagai and Oba) uses a static permittivity of over 200.", "Only the nearest neighbours are listed, so longer bonds may be left out.", "A shallow level's depth isn't the hybrid's own, since the model takes its mass and permittivity from the study in r²SCAN.", "The remaining notes are on the crystal's structure and ground state.", "Without spin–orbit coupling, the gap in r²SCAN+rVV10 of a compound of Pb, Bi or Po can be far wider than the real one, as it is in PbTe and Bi₂Te₃.", "With spin–orbit coupling a gap in r²SCAN+rVV10 is usually too narrow, so it needn't be nearer the real one than the gap without."], "caution": "Some of these results are doubtful; see the notes after them.", "structure": {"cell": {"a": 6.14}, "sites": [["Pb", "4a", 0, 0, 0], ["Se", "4b", 0.5, 0.5, 0.5]], "relaxed_in": "r²SCAN+rVV10", "starting_structure": "a calculated one from the Materials Project"}, "values": {"host_band_gap_eV": 0.53, "stable_charges": [1, 0], "further_charges_may_be_stable": true, "transition_levels": [{"charges": "+1/0", "above_valence_band_eV": 0.53, "below_conduction_band_eV": 0.0, "kind": "shallow donor"}]}, "ground_state": {"method": "r²SCAN+rVV10", "program": "our DFT code", "energy_above_hull_meV_per_atom": 0, "magnetic_order": "none"}, "notes_on_the_results": {"notes": ["VASP then ran DD-RSH-CAM on two of the defect's structures and on the perfect cell, with the atoms held. Those are the states that were stable in r²SCAN or might become so, with any other spin that lay lowest in PBEsol but that neither of the two could hold, and the hybrid hasn't tested any other charge. The valence-band top is the perfect cell's highest level, moved by r²SCAN's step from its k-point to the true top, and the gap of 0.5 eV is DD-RSH-CAM's by our DFT code. Spin–orbit coupling is left out, and may narrow that gap by up to about 1 eV. DD-RSH-CAM's share of exact exchange falls from 100% at short range to 6% at long range, which is the inverse of the crystal's electronic permittivity, and is half way between at 0.4 Å.", "As the Fermi level rises through the gap, the defect's charge goes from +1 to 0. (+1/0) is shallow: no deeper state of its electron was found, and a hydrogen-like model with a calculated band mass of 0.17 free-electron masses binds it by under 0.01 eV. No negative state was found to be stable in the gap.", "Counting from the valence-band top, the study from r²SCAN+rVV10's energies, in HSE06's gap of 0.7 eV, has (+1/0) shallow, under 0.01 eV from the conduction-band bottom by a hydrogen-like model.", "At a charge of +1, it has 6 Se at 3.01 Å, where Pb had 6 Se at 3.07 Å.", "In DD-RSH-CAM some of the charge is in a band at a charge of 0, so that state is left out.", "Where La has a partly filled d or f shell, its levels are less sure, since its structures and spins come from semilocal functionals, and a hybrid too can misplace such a shell. At a charge of −1 the extra electrons spread widely from each of the search's usual starting structures that settled in PBEsol, whose conduction band lies too low. So three distorted starting structures were relaxed again at a k-point where that band lies 0.86 eV higher. None gave a settled structure with those electrons localised in the gap. A DX centre isn't ruled out.", "These further numbers aren't settled. A state at a charge of 0 isn't counted, since some of the charge is in a band. If it is counted, then by DD-RSH-CAM's own states, at +1 and 0, (+1/0) lies 0.39 eV inside the conduction band. The energy of so spread an electron depends on the cell. At its one k-point, the perfect crystal's lowest empty level lies 0.48 eV above the conduction-band bottom, and the electron gains up to 0.10 eV by exchange with itself.", "The remaining notes are on the crystal's structure and ground state.", "The crystal's relaxation began in space group Pnma with 8 atoms in the primitive cell, and ended within 0.03 Å of the higher symmetry of space group Fm-3m.", "An estimate puts this formula's other structure higher. It rests on a stored DFT result in our DFT code's r²SCAN+rVV10."]}, "run_times": {"this_property": ["Our DFT code, r²SCAN DFPT permittivity and Born charges with their ground state (2 atoms, 9×9×9 k-mesh, further k-points of its own for the field's response): 14 s on 4 vCPUs (AMD EPYC).", "Our DFT code, RPA@r²SCAN dielectric matrix at one q-point with its ground state (2 atoms, 2×2×2 k-mesh, 519 empty bands, 150 eV screening cutoff): 4 s on 4 vCPUs (AMD EPYC).", "Our DFT code, DD-RSH-CAM single point (2 atoms, 6×6×6 k-mesh): 10 s on 16 vCPUs (AMD EPYC).", "Our DFT code, r²SCAN single point, 2 runs (2 atoms): 3 s (6×6×6 k-mesh) and 4 s (9×9×9 k-mesh) on 4 vCPUs (AMD EPYC).", "Our DFT code, r²SCAN single point with band energies, 3 runs (2 atoms, 7×7×7 k-mesh): from 3 s (bands at 73 k-points) to 4 s (bands at 4 k-points) on 4 vCPUs (AMD EPYC), summing to 10 s.", "Our DFT code, HSE06 single point (2 atoms, 6×6×6 k-mesh): 6 s on 16 vCPUs (AMD EPYC).", "Our DFT code, r²SCAN DFPT Γ-point phonons, permittivity and Born charges with their ground state (2 atoms, 9×9×9 k-mesh, further k-points of its own for the field's response): 20 s on 4 vCPUs (AMD EPYC).", "Our DFT code, r²SCAN DFPT Γ-point phonons with their ground state (2 atoms, 14×14×14 k-mesh): 7 s on 16 vCPUs (AMD EPYC).", "pydefect, finite-size charge corrections, 9 runs: 2 to 3 s each on 4 vCPUs (AMD EPYC), summing to 20 s.", "Its runs, timed or not, include those on the perfect crystal, and the semilocal search for the defect's structures."]}}